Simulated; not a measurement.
{"formula": "Zn3InAlO6", "space_group": "R3m", "property": "Raman spectrum", "method": {"name": "harmonic modes at Γ, from force constants, Born charges and Raman tensors by perturbation theory in r²SCAN, with Placzek's formula for a powder's areas at 532 nm and 300 K, off resonance", "program": "The DFT code, with our own scripts for the modes, their symmetries and their areas", "known_error": "In our tests on 40 insulators, half of 110 measured Raman lines were met within 1.4%, and nine in ten within 7%; the line of largest area was the one that is measured strongest in 8 of 10 crystals (whose spectra we took from memory), and no efficiency was set against a measured one."}, "notes": ["Strongest means of largest area. Widths aren't calculated, and a narrow line may stand taller.", "Only a few kinds of bond are examined in naming a mode's motion, so it may also stretch others.", "The remaining notes are on the crystal's structure and ground state.", "The gap of an oxide of Zn, Cd, In or tetravalent Sn in r²SCAN is often half the real one."], "caution": "Some of these results are doubtful; see the notes after them.", "structure": {"cell": {"a": 3.249, "c": 41.285}, "sites": [["Zn", "3a", 0, 0, 0], ["Zn", "3a", 0, 0, 0.1222], ["Zn", "3a", 0, 0, 0.5184], ["In", "3a", 0, 0, 0.2592], ["Al", "3a", 0, 0, 0.3944], ["O", "3a", 0, 0, 0.0612], ["O", "3a", 0, 0, 0.1699], ["O", "3a", 0, 0, 0.349], ["O", "3a", 0, 0, 0.44], ["O", "3a", 0, 0, 0.5659], ["O", "3a", 0, 0, 0.9527]], "relaxed_in": "r²SCAN", "starting_structure": "a calculated one, made by putting other elements into a structure from the Materials Project or the Crystallography Open Database and relaxing it with the learned potential PET-OMat"}, "values": {"lines_allowed_by_symmetry": 20, "strongest_line_cm-1": 643, "strongest_line_percent_of_area": 63, "strongest_line_efficiency_1e-9_per_cm_per_sr": 64, "total_efficiency_1e-9_per_cm_per_sr": 100, "lines": [{"frequency_cm-1": 55, "symmetry": "E", "area_percent_of_strongest": 3, "kinetic_energy_and_motion": "In 46%, Zn 28%, O 20%"}, {"frequency_cm-1": 69, "symmetry": "E", "area_percent_of_strongest": 16, "kinetic_energy_and_motion": "Zn 75%, O 16%"}, {"frequency_cm-1": 106, "symmetry": "E", "area_percent_of_strongest": 5, "kinetic_energy_and_motion": "Zn 88%"}, {"frequency_cm-1": 149, "symmetry": "A1", "area_percent_of_strongest": "<1", "kinetic_energy_and_motion": "In 38%, Zn 31%, O 23%"}, {"frequency_cm-1": 173, "symmetry": "A1", "area_percent_of_strongest": "<1", "kinetic_energy_and_motion": "Zn 74%, O 20%"}, {"frequency_cm-1": 206, "symmetry": "E", "area_percent_of_strongest": "<1", "kinetic_energy_and_motion": "Al 50%, Zn 27%, O 23%"}, {"frequency_cm-1": 255, "symmetry": "A1", "area_percent_of_strongest": "<1", "kinetic_energy_and_motion": "Zn 70%, In 28%"}, {"frequency_cm-1": 271, "symmetry": "A1", "area_percent_of_strongest": "<1", "kinetic_energy_and_motion": "Zn 57%, O 30%"}, {"frequency_cm-1": 346, "symmetry": "E", "area_percent_of_strongest": 10, "kinetic_energy_and_motion": "O 99%"}, {"frequency_cm-1": 359, "symmetry": "E", "area_percent_of_strongest": "<1", "kinetic_energy_and_motion": "O 80%, In 19%"}, {"frequency_cm-1": 402, "symmetry": "E", "area_percent_of_strongest": 2, "kinetic_energy_and_motion": "O 84%, Zn 16%; stretches Zn–O"}, {"frequency_cm-1": 441, "symmetry": "E", "area_percent_of_strongest": 7, "kinetic_energy_and_motion": "O 89%; stretches Zn–O"}, {"frequency_cm-1": 450, "symmetry": "E", "area_percent_of_strongest": "<1", "kinetic_energy_and_motion": "O 83%; stretches Zn–O"}, {"frequency_cm-1": 452, "symmetry": "A1", "area_percent_of_strongest": "<1", "kinetic_energy_and_motion": "O 70%, Al 22%; stretches Zn–O"}, {"frequency_cm-1": 562, "symmetry": "A1", "area_percent_of_strongest": "<1", "kinetic_energy_and_motion": "O 94%"}, {"frequency_cm-1": 575, "symmetry": "E", "area_percent_of_strongest": 2, "kinetic_energy_and_motion": "O 72%, Al 28%; stretches Al–O"}, {"frequency_cm-1": 590, "symmetry": "A1", "area_percent_of_strongest": 2, "kinetic_energy_and_motion": "O 93%; stretches Zn–O"}, {"frequency_cm-1": 603, "symmetry": "A1", "area_percent_of_strongest": 6, "kinetic_energy_and_motion": "O 90%; stretches Zn–O and Al–O"}, {"frequency_cm-1": 643, "symmetry": "A1", "area_percent_of_strongest": 100, "kinetic_energy_and_motion": "O 94%; stretches Zn–O"}, {"frequency_cm-1": 697, "symmetry": "A1", "area_percent_of_strongest": 3, "kinetic_energy_and_motion": "O 60%, Al 36%; stretches Al–O"}], "optical_modes_by_where_symmetry_allows_them": {"Raman and infrared": "10A1 + 10E"}, "mean_electronic_permittivity": 3.86}, "ground_state": {"method": "r²SCAN", "program": "dft", "energy_above_hull_meV_per_atom": 33, "magnetic_order": "none"}, "notes_on_the_results": {"notes": ["In the vibration at 643 cm⁻¹, with the largest move of an atom taken as 0.1 Å, the first-order changes of length include −0.01 to +0.11 Å for Zn–O (1.95 to 1.98 Å long, and changing most at 1.95) and −0.05 Å for In–O (2.17 to 2.18 Å long).", "For the three strongest lines, the sites with at least 15% of the kinetic energy are: O6 (49%) and O5 (45%) in the A1 line at 643 cm⁻¹; Zn3 (65%) in the E line at 69 cm⁻¹; O6 (58%) and O5 (40%) in the E line at 346 cm⁻¹. An element's sites are numbered in the structure's order.", "With a least direct gap of only 1.87 eV in r²SCAN, the Raman strengths are rough, and in our test a gap of 1.2 eV gave ZnO the wrong strongest line. They grow fast as a gap narrows, so any error in the gap shows in them, and a laser of 2.33 eV that is near the real gap, or above it, gives other strengths, by resonance.", "Polar modes are given at their transverse frequencies, with only the Raman area that is scattered within about 15 cm⁻¹ of those. Their longitudinal and oblique waves scatter at other frequencies, up to 743 cm⁻¹, and are left out of the lines, the total and the shares.", "A separate calculation of its harmonic spectrum, by frozen waves, found no imaginary mode at its own wavevectors."]}, "run_times": {"this_property": ["r²SCAN DFPT Γ-point phonons, permittivity and Born charges with their ground state (11 atoms, 169 k-points, further k-points of its own for the field's response): 47 s on 16 vCPUs (AMD EPYC).", "r²SCAN DFPT Raman tensors and χ⁽²⁾ with their ground state (11 atoms, 100 k-points, 200-point k-mesh for the density and further k-points of its own for the field's response): 2.0 min on 16 vCPUs (AMD EPYC).", "Together these used 44 vCPU-minutes."]}}